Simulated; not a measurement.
{"formula": "TaNbPtAu", "space_group": "P4mm", "property": "electric field gradients and quadrupole couplings", "method": {"name": "r²SCAN", "program": "dft", "known_error": "These runs use's own PAW data, which differ from the ground state's."}, "notes": ["The gradients are for atoms at rest. Vzz is the tensor's principal value of largest size. A coupling is the size of eQVzz/h, for the isotope's tabulated quadrupole moment Q (Stone, IAEA, INDC(NDS)-0833, 2021).", "Spin–orbit coupling is left out, which can move the gradients at and beside Ta, Pt and Au. In our tests it moved some heavy elements' by next to nothing, and Bi's in Bi₂Se₃ by over half.", "We haven't compared a gradient at Pt with measurement, so the known error doesn't cover it."], "caution": "Some of these results are doubtful; see the notes after them.", "values": {"sites": {"Ta": {"Vzz_1e21_V_per_m2": 6.91, "asymmetry": 0.0, "isotope": "181Ta", "quadrupole_coupling_size_MHz": 529, "highest_NQR_line_MHz": 113}, "Nb": {"Vzz_1e21_V_per_m2": 0.77, "asymmetry": 0.0, "isotope": "93Nb", "quadrupole_coupling_size_MHz": 5.93, "highest_NQR_line_MHz": 0.989}, "Pt": {"Vzz_1e21_V_per_m2": -17.2, "asymmetry": 0.0}, "Au": {"Vzz_1e21_V_per_m2": -6.64, "asymmetry": 0.0, "Vzz_axis": "along c (towards a neighbouring Ta)", "isotope": "197Au", "quadrupole_coupling_size_MHz": 87.8, "highest_NQR_line_MHz": 43.9}}}, "structure": {"cell": {"a": 3.375, "c": 6.035}, "sites": [["Ta", "1a", 0, 0, 0], ["Nb", "1b", 0.5, 0.5, 0.2867], ["Pt", "1b", 0.5, 0.5, 0.7866], ["Au", "1a", 0, 0, 0.523]], "relaxed_in": "r²SCAN", "starting_structure": "a calculated one from the Alexandria database"}, "ground_state": {"method": "r²SCAN", "program": "dft", "energy_above_hull_meV_per_atom": 73, "magnetic_order": "none"}, "notes_on_the_results": {"notes": ["By Löwdin's projections in the DFT code, Au's d orbitals hold 9.49 electrons, and dxy + dx²−y² − (dxz + dyz)/2 − dz² is +0.04, with z along the axis of Vzz. These counts move charge from anions to cations, so they compare only between sites with like neighbours, and to about 0.03 electron. A positive imbalance makes Vzz more positive, but uneven p orbitals, which aren't counted, often outweigh it.", "The gradient at Pt is what is left of large parts that cancel.", "The gradient at Au is less sure than the known error says. Those of linear gold(I) were 11 to 38% too small, and those of square-planar gold(III) up to 1.9 mm/s off, most of all where the measured one is near zero.", "At Ta, Nb and Pt, a coarser mesh of k-points may change the gradient by up to a quarter, or by 0.04 × 10²¹ V/m² where it is small."]}, "run_times": {"this_property": ["r²SCAN single point with electric field gradients (4 atoms, 14,872 k-points): 4.7 min on 4 vCPUs (Intel Xeon).", "r²SCAN single point with electric field gradients on a coarser k-mesh as a check (4 atoms, 5,776 k-points): 50 s on 4 vCPUs (Intel Xeon).", "r²SCAN single point (4 atoms, 3,072 k-points): 46 s on 4 vCPUs (Intel Xeon).", "Together these used 25 vCPU-minutes."]}}